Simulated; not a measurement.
{"property": "formation energy and charge levels of a defect in a 2D semiconductor or insulator", "host": "monolayer ZrSe₂ (1T)", "formula": "ZrSe2", "defect": "Fe on a site of Zr", "symbol": "Fe_Zr", "series": ["Atoms on a site of Zr, in monolayer ZrSe₂, with what is put in changing", "Monolayers with Fe on the site of a cation, with the host changing"], "method": "Plane-wave PAW DFT in our DFT code, on a free-standing monolayer that repeats only in its plane, with no symmetry and no vibrations. r²SCAN+rVV10 made 75 rough relaxations in a cell of 36 sites at one k-point, from different sites, remade bonds, random moves and net spins, and from the lowest neutral shapes among 120 relaxations in the learned potential PET-MAD and in another. r²SCAN+rVV10 relaxed the lowest few at each charge in the main cell of 108 sites at Γ, and HSE06, which has no dispersion here, relaxed the lowest few of those, and each charge's shape at the next. r²SCAN+rVV10 also tried HSE06's lowest. rev-vdW-DF2 relaxed only r²SCAN+rVV10's lowest, or failing that HSE06's. Each of these three functionals has its own lattice, which is held. Forces were brought under 0.025 eV/Å. The charges from −2 to +2 were tried. The screened hybrid is a single point on HSE06's structure. It is r²SCAN with a share of exact exchange that follows the sheet's calculated screening, from 7% at short range to 100% at long range. Spin–orbit coupling is only in the values that name it, which are single points with any moment along the normal. Each listed charge's lowest state in the main cell was tested by our DFT code's search for lower electronic states. A charged cell is corrected to a lone defect by our own form of the dielectric-slab correction (after Komsa and others, Phys. Rev. X 4, 031044), with r²SCAN+rVV10's static polarisabilities and the far atoms' potentials.", "lab_check_and_known_error": "This kind missed its lab check for levels, sites and ionisation energies, and passed it for the type of doping. The levels were measured by tunnelling in Mo and W dichalcogenides on substrates, while these sheets are free, and are themselves uncertain by 0.1 to 0.35 eV. With spin–orbit shifts added, HSE06's one-electron levels missed 21 measured depths by 0.30 eV on average (14% of the gap, against a mark of 10%), mostly by being shallower, and ordered 87% of clearly different pairs rightly. Its charge transition levels missed 12 by 0.29 eV (15%), the screened hybrid's by 0.27 (14%), and both ordered only 55% rightly. HSE06 had the measured type of doping in 24 of 26 cases, and the site, shape or spin in 10 of 14, some of them measured on thicker crystals, and two hosts' ionisation energies missed by 3% on average. Before doubtful measurements were set aside those were 25 of 29, 10 of 15 and, for three hosts, 6%. No formation energy was checked against a measurement. In r²SCAN+rVV10, and mostly in Mo and W dichalcogenides, a cell about twice as large moved formation energies and levels by 0.02 eV on average (under 1% of the mean energy or gap), though a shallow carrier's can move by 0.2. In that functional VASP repeated 49 formation energies to 0.02 eV on average (0.7% of their mean size), and 99 levels to under 0.01 eV (0.3% of the gap). In 59 cases from across this kind, a search with three times the starts found an HSE06 state that was over 0.1 eV lower (4% of a typical gap) at 10 of 195 charges, by up to 0.85 eV, though at none in a Mo or W dichalcogenide.", "definitions": "A defect counts as named while its guests stay near their sites and no other atom leaves its own by most of a bond. Other defects of the same atoms, such as swaps, weren't searched in full. Charge transition levels are thermodynamic, between the lowest shapes and spins found at each charge, and include the weakly screened energy of charging a sheet in vacuum. Of the band gaps, only the screened hybrid's and G₀W₀'s have that energy too, so a level just beyond another method's edge (a negative depth) can be inside a free sheet's gap. The screened hybrid's depths can be a few tenths of an eV too large, as its gap is mostly wider than G₀W₀'s and lacks spin–orbit coupling. A substrate or a dielectric would narrow the gap, and make donors and acceptors shallower. A carrier spreads over the cell if its mean weight on the outer half of the atoms is over 60% of that on all. A charge that is only such a carrier isn't counted, and a method that doesn't hold a charge has no value for its levels. A defect that is positive at mid-gap acts as a donor, and one that is negative as an acceptor, while a neutral one may still be a deep trap. There two charges are given where a level lies within 0.1 eV, and a neutral defect's spread carrier counts as given up. The screening length is 2π times the in-plane polarisability. One-electron levels are Kohn–Sham eigenvalues above that method's valence band, aligned by the far atoms with no charge correction. They're among the ten bands on either side of the last filled one, less those that spread over the cell. Without spin or spin–orbit coupling each holds two electrons. HSE06's solid reservoirs have r²SCAN+rVV10's cells, which are scaled to its own minimum unless they hold layers, chains or molecules. In a limit that is rich in one of the host's elements, the monolayer sets the other's, and no further compound is considered. A method in which the monolayer is unstable against its elements has no such limits. Heights count from the bent sheet, and nearest atoms are in Å from the defect's middle, with z along the normal. Moments are Hirshfeld's. A small v is a vacancy.", "notes": ["The functionals differ over magnetic metals, and HSE06 suits them least, so formation energies from metallic Fe are less sure, though the levels don't rest on that. In HSE06, r²SCAN+rVV10 and rev-vdW-DF2 that metal has 2.9, 2.6 and 2.1 μB, and a cohesion of 3.3, 4.9 and 5.0 eV an atom.", "Fe_Zr(0) has a spin that may depend on the cell and its k-point, since carriers spread over the cell.", "At the charge +2, HSE06 didn't hold a further hole at the defect.", "At the charge +1, HSE06 didn't hold a further hole at the defect."], "host_values": {"lattice_constants_Å": {"HSE06": [3.792], "r²SCAN+rVV10": [3.793], "rev-vdW-DF2": [3.777]}, "bonds_in_HSE06_Å": {"Zr–Se": [2.69]}, "band_gap_eV": {"HSE06": 1.21, "screened hybrid": 1.82, "r²SCAN+rVV10": 0.84, "rev-vdW-DF2": 0.46, "r²SCAN+rVV10 with spin–orbit coupling": 0.69, "G₀W₀ from r²SCAN, on HSE06's structure": 1.74}, "valence_band_from_the_vacuum_eV": {"HSE06": -6.18, "screened hybrid": -6.5, "r²SCAN+rVV10": -5.99, "rev-vdW-DF2": -5.76, "r²SCAN+rVV10 with spin–orbit coupling": -5.83}, "static_screening_length_in_r²SCAN+rVV10_Å": 169.1, "carriers_trapped_by_the_perfect_sheet": {"about": "In the same cells and methods, the sheet with no defect was searched for a pair of holes or of electrons that traps itself, from joined atoms and broken bonds, and in HSE06 for a single carrier, from a few distortions. A positive depth means that they are lower trapped than in the band, and a negative one that the state is metastable. No barrier to trapping was calculated, and none of this was checked against a measurement.", "states": [{"carriers": "two holes", "structure_in_HSE06": "Of the host's atoms, these have drawn together: Se–Se from 3.79 to 2.39 Å. Of the host's atoms, these have drawn apart: Se–Zr from 2.69 to 3.69 Å (×2). The sheet bends by 0.3 Å across the cell.", "transition": "(+2/0)", "above_the_valence_band_eV": {"HSE06": -0.48, "screened hybrid": -0.25, "r²SCAN+rVV10": -0.73}}]}, "formation_energy_eV_per_formula_unit": {"HSE06": -4.71, "r²SCAN+rVV10": -4.49, "rev-vdW-DF2": -3.9}}, "formation_energy_when_neutral_eV": {"caution": "Some of these results are doubtful; see the notes after them.", "from bcc Fe and hcp Zr": {"HSE06": 4.44, "r²SCAN+rVV10": 4.79, "rev-vdW-DF2": 4.65}, "on the two limits": "They are lower bounds, since a guest's own compounds with the host's elements may form first, which can raise them by several eV.", "Zr-rich, with Fe from bcc Fe": {"HSE06": 4.44, "r²SCAN+rVV10": 4.79, "rev-vdW-DF2": 4.65}, "Se-rich, with Fe from bcc Fe": {"HSE06": -0.26, "r²SCAN+rVV10": 0.3, "rev-vdW-DF2": 0.76}, "notes_on_the_results": {"caution": ["A carrier spreads over the cell, so this value depends on the cell's size. In r²SCAN+rVV10 it moves by +0.27 eV from Γ to the zone's boundary."]}}, "charge_with_the_Fermi_level_at_mid_gap": {"HSE06": "-1", "screened hybrid": "-1", "r²SCAN+rVV10": "-1", "rev-vdW-DF2": "-1"}, "charges_stable_within_the_gap": {"HSE06": [0, -1, -2], "screened hybrid": [0, -1, -2]}, "charge_transition_levels": [{"transition": "(0/-1)", "caution": "Some of these results are doubtful; see the notes after them.", "from_the_vacuum_eV": {"HSE06": -5.98, "screened hybrid": -5.99, "r²SCAN+rVV10": -5.83, "rev-vdW-DF2": -5.61, "r²SCAN+rVV10 with spin–orbit coupling": -5.67}, "above_the_valence_band_eV": {"HSE06": 0.2, "screened hybrid": 0.51, "r²SCAN+rVV10": 0.16, "rev-vdW-DF2": 0.15, "r²SCAN+rVV10 with spin–orbit coupling": 0.16}, "below_the_conduction_band_eV": {"HSE06": 1.01, "screened hybrid": 1.31, "r²SCAN+rVV10": 0.68, "rev-vdW-DF2": 0.3, "r²SCAN+rVV10 with spin–orbit coupling": 0.53}, "notes_on_the_results": {"caution": ["A carrier spreads over the cell, so this is a shallow, band-like level whose depth is mostly set by the cell's size, above all in the screened hybrid. In r²SCAN+rVV10 it moves by -0.24 eV from Γ to the zone's boundary."]}}, {"transition": "(-1/-2)", "from_the_vacuum_eV": {"HSE06": -5.15, "screened hybrid": -4.99, "r²SCAN+rVV10": -4.94, "rev-vdW-DF2": -5.1, "r²SCAN+rVV10 with spin–orbit coupling": -4.93}, "above_the_valence_band_eV": {"HSE06": 1.03, "screened hybrid": 1.51, "r²SCAN+rVV10": 1.05, "rev-vdW-DF2": 0.66, "r²SCAN+rVV10 with spin–orbit coupling": 0.9}, "below_the_conduction_band_eV": {"HSE06": 0.17, "screened hybrid": 0.32, "r²SCAN+rVV10": -0.21, "rev-vdW-DF2": -0.21, "r²SCAN+rVV10 with spin–orbit coupling": -0.21}}], "agreement_of_the_methods": "HSE06, r²SCAN+rVV10 and rev-vdW-DF2 agree on the sign of the formation energy from the elements, and span 0.35 eV, or 7% of the largest. HSE06, screened hybrid, r²SCAN+rVV10 and rev-vdW-DF2 agree on its charge at mid-gap. From the vacuum, the 4 functionals' (0/-1) levels span 0.38 eV, or 31% of HSE06's gap. From the vacuum, the 4 functionals' (-1/-2) levels span 0.21 eV, or 17% of HSE06's gap.", "states": [{"charge": 0, "method": "HSE06", "net_spin_μB": 6, "structure": "One Fe lies on a site of Zr, with 6 Se at 2.63 (×5) and 2.64 Å.", "largest_moments_μB": ["Fe 3.91", "Se 0.15", "Se 0.15", "Se 0.15", "Se 0.15", "Se 0.15", "Se 0.15"], "Bader_charges_e": ["Fe +1.24"], "holes_spread_over_the_cell": 1, "one_electron_levels_in_the_gap_eV": {"HSE06": [], "r²SCAN+rVV10 with spin–orbit coupling": ["0.65 (×3): empty"]}, "nearest_atoms": ["Fe 0.00 0.00 0.00", "Se 1.84 1.07 -1.53", "Se -1.85 -1.07 1.54", "Se 1.84 -1.07 1.54", "Se -1.85 1.07 -1.54", "Se 0.00 -2.13 -1.55", "Se 0.00 2.14 1.55", "Zr -1.86 3.22 0.01", "Zr 1.86 3.22 0.01", "Zr -1.87 -3.22 0.00", "Zr 1.86 -3.23 0.00", "Zr 3.73 0.00 0.00", "Zr -3.73 0.00 0.00"], "next_states_found": [{"higher_by_eV": {"HSE06": 0.1}, "net_spin_μB": 4, "structure": "One Fe lies on a site of Zr, with 6 Se at 2.51 (×4) and 2.70 (×2) Å. The sheet bends by 0.2 Å across the cell."}, {"higher_by_eV": {"HSE06": 0.24}, "net_spin_μB": 2, "structure": "One Fe lies on a site of Zr, with 6 Se at 2.51 (×2) and 2.54 (×4) Å. Its moments are opposed (a broken-symmetry state), so this isn't a true gap between multiplets."}]}, {"charge": -1, "method": "HSE06", "net_spin_μB": 5, "structure": "One Fe lies on a site of Zr, with 6 Se at 2.63 Å.", "largest_moments_μB": ["Fe 3.92", "Se 0.14", "Se 0.14", "Se 0.14", "Se 0.13", "Se 0.13", "Se 0.13"], "Bader_charges_e": ["Fe +1.24"], "one_electron_levels_in_the_gap_eV": {"HSE06": [], "r²SCAN+rVV10 with spin–orbit coupling": ["0.62 (×3): empty"]}, "charge_correction_eV": 0.42, "nearest_atoms": ["Fe 0.00 0.00 0.00", "Se 0.00 -2.13 -1.53", "Se 1.85 1.07 -1.54", "Se -1.85 1.07 -1.54", "Se 1.84 -1.06 1.55", "Se -1.85 -1.06 1.54", "Se 0.00 2.14 1.54", "Zr 1.86 -3.22 0.01", "Zr 3.72 0.00 0.01", "Zr -1.86 3.23 0.00", "Zr 1.86 3.23 0.00", "Zr -1.87 -3.22 0.00", "Zr -3.73 0.00 0.00"]}, {"charge": -2, "method": "HSE06", "net_spin_μB": 4, "structure": "One Fe lies on a site of Zr, with 6 Se at 2.67 (×2) and 2.73 (×4) Å and 2 Zr at 3.66 Å.", "largest_moments_μB": ["Fe 3.58", "Se 0.06", "Se 0.06"], "Bader_charges_e": ["Fe +1.07"], "one_electron_levels_in_the_gap_eV": {"HSE06": [], "r²SCAN+rVV10 with spin–orbit coupling": ["0.42: filled"]}, "charge_correction_eV": 1.68, "nearest_atoms": ["Fe 0.00 0.00 0.00", "Se 0.00 -2.18 -1.53", "Se 0.00 2.19 1.54", "Se -1.92 1.11 -1.59", "Se 1.91 -1.10 1.60", "Se 1.91 1.10 -1.60", "Se -1.92 -1.10 1.60", "Zr 3.65 0.00 0.00", "Zr -3.66 0.00 0.00", "Zr 1.84 3.20 -0.04", "Zr -1.85 3.20 -0.03", "Zr 1.84 -3.20 0.05", "Zr -1.86 -3.20 0.04"]}], "run_times": ["r²SCAN+rVV10 single point in our DFT code (36 atoms): 15 s on 4 vCPUs (AMD EPYC).", "r²SCAN+rVV10 rough relaxations of the search, up to eight in turn, in our DFT code, 21 runs (36 atoms): 41 to 1,457 s each on 4 vCPUs (AMD EPYC 9755).", "relaxations with a learned potential, and not DFT (36 atoms): 2 s on one shared H100.", "relaxations with the learned potential PET-MAD, and not DFT (36 atoms): 71 s on 16 vCPUs (Intel Xeon).", "r²SCAN+rVV10 single point in our DFT code, 5 runs (108 atoms): 99 to 645 s each on 16 vCPUs (AMD EPYC, AMD EPYC 9755, Intel Xeon 6975P-C).", "r²SCAN+rVV10 relaxation in our DFT code, 14 runs (108 atoms): 328 to 873 s each on 16 vCPUs (AMD EPYC 9755, Intel Xeon 6975P-C).", "HSE06 single point in our DFT code (108 atoms): 16 s on one H200.", "HSE06 relaxation in our DFT code, 9 runs (108 atoms): 21 to 49 s each on one H100.", "HSE06 search for a lower electronic state in our DFT code, 3 runs (108 atoms): 82 to 153 s each on one H100.", "r²SCAN+rVV10 search for a lower electronic state in our DFT code, 2 runs (108 atoms): 607 to 764 s each on 16 vCPUs (AMD EPYC 9755).", "screened hybrid single point in our DFT code (108 atoms): 40 s on one H200.", "screened hybrid single point with a search for a lower electronic state in our DFT code, 3 runs (108 atoms): 153 to 383 s each on one H100.", "rev-vdW-DF2 single point in our DFT code (108 atoms): 57 s on 16 vCPUs (AMD EPYC).", "rev-vdW-DF2 relaxation with a search for a lower electronic state in our DFT code, 3 runs (108 atoms): 238 to 768 s each on 16 vCPUs (AMD EPYC 9755, Intel Xeon 6975P-C).", "r²SCAN+rVV10 spin–orbit single point in our DFT code (108 atoms): 14 s on one H200.", "r²SCAN+rVV10 spin–orbit single point with a search for a lower electronic state in our DFT code, 3 runs (108 atoms): 59 to 240 s each on one H100.", "r²SCAN+rVV10 search for a lower electronic state in our DFT code, in which at least one calculation stopped for want of memory (108 atoms): 1,220 s on 16 vCPUs (Intel Xeon 6975P-C).", "r²SCAN+rVV10 search for a lower electronic state in our DFT code (108 atoms): 52 s on one H100."]}